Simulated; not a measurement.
{"material": "amorphous SiO₂/largely crystalline HfO₂ with an oxide layer of 50% Ba and 50% Ta", "family": "dipole layers between amorphous silica and largely crystalline hafnia", "design": {"dopant": "Ta", "codopant": "Ba", "share": 50}, "added_cations_1e14_per_cm2": {"Ba": 3.63, "Ta": 3.63}, "method": "Learned potentials made this structure. NEP89 quenched the two films, and PET-MAD relaxed them, and then, with every mass set to 25 u, melted the middle of the stack at 5000 K, held it at 3200 K for 4.5 ps, cooled it to 1400 K in 9 ps and then to 100 K, and relaxed it. r²SCAN at 500 eV (PAW, Γ point, dipole correction) then relaxed it for up to 12 steps, towards 0.12 eV/Å. Atoms tagged 0 stayed where the potentials put them, and those tagged 2 moved as one body. The undoped stacks' and crystalline oxides' values were calculated beforehand in the DFT code, with the same PAW files. A threshold shift is the vacuum step of a blank, which is the same stack with a layer of HfO₂, less this stack's.", "check_against_measurements": "This method missed its check: for six elements, differences between mean shifts were 0.32 V off, where 0.25 was allowed and predicting no change gives 0.44. That supports a large change's direction, and not its size. The other quantities are unchecked. No measured shift was compared for Ba.", "limits": "There is no silicon channel, gate metal or fixed charge, and the layer was put at the interface by hand. The potentials have no explicit long-range electrostatics. PET-MAD's energies favour large dipoles more than r²SCAN's do, so it probably exaggerates differences between layers. The slab's free faces can set its gap. The melt's height is fixed by an assumed volume for each oxide, which the added thickness mostly repeats.", "note": "This is one small glass. Its step scatters from glass to glass by 0.6 to 1.2 V, depending on the layer, so only the mean of many is a prediction. A state's shares are as the DFT code divides it among the atoms, and another division would give other shares.", "zero_of_the_shifts": "The blank only adds HfO₂ to HfO₂, which should shift nothing, yet its vacuum step lies 0.26 ± 0.05 V from that of the stack with no layer, for an unknown cause. So the zero of these shifts is unsure by about that much, and those from the blank were mostly more negative than the measured ones.", "threshold_shift_of_all_cells_V": {"mean": -0.731, "standard_error": 0.082, "cells": 128, "mean_from_the_stack_with_no_layer": -0.466}, "r2SCAN": {"vacuum_step_hafnia_less_silica_eV": -1.422, "slab_gap_eV": 3.856, "highest_filled_state_shares": {"Si": 0.01, "O": 0.94, "Hf": 0.03, "Ta": 0.0, "Ba": 0.02}, "lowest_empty_state_shares": {"Si": 0.0, "O": 0.37, "Hf": 0.14, "Ta": 0.48, "Ba": 0.01}, "threshold_shift_V": -0.058, "largest_force_left_eV_per_angstrom": 0.052, "dopants": {"Ba": {"effective_coordination_number": 6.81, "oxygen_bond_angstrom": 2.851, "share_of_its_oxygens_on_Si": 0.45, "share_of_its_oxygens_on_Hf": 0.55}, "Ta": {"effective_coordination_number": 5.32, "oxygen_bond_angstrom": 1.971, "share_of_its_oxygens_on_Si": 0.23, "share_of_its_oxygens_on_Hf": 0.68}}, "Si_O_Si_bridges": 43, "oxygens_on_one_Si": 10, "O_O_bonds": 0}, "structure_from_the_learned_potentials": {"cell_angstrom": [10.5, 10.5, 30.0], "elements": "Si O Si O O O O O O Si O O Si O O O Si O O O Si O O O Si O O O O O Si O Si Si Si Si Si Si O O O O O Si Si O O O Si O O Si O Si Si O O Si O Si O O O O Si O O O O O Si O O Hf O O O O O O O O Hf Hf O Hf O O Hf O O O O O O O O O Hf Hf Hf Hf Hf Hf Hf O Hf O O O O O Hf Hf Hf Hf O O O Hf O O O Hf O O O Hf O O O O O Hf Hf O O O O Hf O Hf O O O Ta Ba O Ba O O Ta O Ba O Ta O O Ba O O O O Ta O O", "tags": "0010100110000100011111110000010100001110001101101101011001100100011011102112212211121121212121122212121112211112112122112222112222121221121212211111111111111111111111", "positions_angstrom": [[4.132, 8.754, 6.07], [2.688, 8.373, 5.368], [1.535, 1.066, 12.21], [7.721, 10.191, 6.432], [9.302, 9.656, 13.148], [3.812, 10.216, 6.678], [1.936, 1.716, 6.189], [4.096, 3.342, 10.244], [4.242, 9.386, 11.889], [5.612, 3.394, 6.782], [0.353, 2.418, 8.278], [10.269, 0.332, 6.785], [8.254, 7.881, 8.606], [9.248, 3.086, 10.416], [8.756, 3.938, 8.041], [3.432, 5.638, 8.488], [9.342, 2.672, 8.872], [0.07, 1.242, 11.564], [3.125, 7.018, 12.301], [6.472, 4.647, 11.001], [4.162, 7.872, 11.39], [5.642, 5.792, 9.182], [9.965, 3.412, 13.016], [1.515, 6.391, 10.31], [0.407, 1.832, 6.74], [3.043, 1.366, 8.458], [9.001, 9.326, 8.588], [4.945, 4.82, 6.359], [0.233, 7.231, 5.69], [2.585, 1.191, 11.004], [9.237, 6.753, 6.128], [3.579, 7.872, 9.868], [8.638, 3.799, 6.414], [2.546, 6.866, 9.113], [3.883, 5.871, 6.934], [1.753, 7.31, 6.216], [1.606, 6.548, 11.956], [7.928, 3.279, 17.286], [5.009, 0.903, 10.325], [9.83, 2.774, 5.913], [2.514, 5.866, 6.038], [5.71, 3.415, 8.386], [1.849, 2.375, 13.146], [1.026, 3.735, 13.499], [7.04, 8.724, 6.212], [7.063, 4.652, 17.257], [5.553, 0.83, 13.101], [8.46, 1.379, 8.394], [5.395, 4.231, 9.73], [1.437, 10.17, 13.037], [4.424, 7.41, 6.958], [0.297, 9.018, 13.466], [5.634, 8.903, 5.408], [6.511, 6.283, 10.457], [9.434, 2.337, 11.843], [9.16, 6.843, 7.751], [8.917, 5.226, 5.701], [3.673, 1.743, 9.945], [7.832, 7.132, 10.009], [3.354, 1.25, 6.89], [6.888, 8.104, 7.734], [0.573, 7.666, 12.534], [7.098, 3.296, 6.117], [4.581, 2.198, 6.378], [8.854, 0.055, 7.544], [1.291, 3.97, 15.089], [6.828, 9.883, 11.527], [1.863, 7.658, 7.835], [8.276, 3.279, 18.951], [5.626, 7.154, 11.486], [5.361, 0.057, 11.679], [8.114, 7.74, 5.466], [9.187, 1.544, 24.577], [6.799, 1.52, 19.376], [5.679, 3.217, 19.156], [6.378, 1.542, 24.628], [9.188, 5.047, 24.575], [8.104, 8.612, 20.886], [1.448, 3.293, 22.816], [3.943, 8.543, 24.578], [2.893, 8.616, 20.965], [8.084, 5.008, 20.892], [1.702, 8.676, 19.18], [10.482, 10.291, 24.204], [2.719, 6.836, 19.254], [4.187, 3.249, 20.513], [3.938, 1.549, 24.573], [0.141, 6.634, 18.763], [7.815, 1.544, 23.104], [5.299, 1.444, 20.818], [3.979, 6.792, 22.619], [1.609, 1.763, 17.076], [9.194, 8.545, 24.578], [3.998, 2.918, 15.893], [6.608, 9.006, 14.344], [3.935, 5.047, 24.579], [6.377, 5.042, 24.629], [3.973, 3.3, 22.618], [6.688, 4.998, 19.272], [5.232, 6.794, 24.204], [6.58, 7.524, 15.632], [2.566, 5.045, 23.102], [9.562, 3.326, 20.548], [9.35, 6.827, 20.438], [4.245, 6.7, 20.567], [6.698, 3.294, 22.815], [10.485, 6.794, 24.2], [4.954, 6.003, 18.642], [2.558, 8.246, 17.25], [8.094, 1.558, 20.957], [0.088, 5.121, 20.825], [9.224, 3.292, 22.621], [1.493, 5.112, 19.338], [1.573, 1.556, 19.211], [7.815, 5.044, 23.104], [4.322, 10.177, 20.475], [9.227, 10.292, 22.62], [1.128, 5.044, 24.626], [7.787, 6.22, 14.939], [9.516, 10.225, 20.488], [1.128, 1.543, 24.632], [6.384, 8.545, 24.63], [6.701, 10.293, 22.812], [5.227, 3.294, 24.202], [5.366, 5.04, 20.906], [5.411, 8.341, 20.227], [6.703, 6.795, 22.818], [5.235, 10.292, 24.202], [1.451, 10.294, 22.816], [3.978, 10.29, 22.621], [0.091, 1.518, 20.664], [9.228, 6.795, 22.618], [2.415, 5.315, 17.205], [2.57, 8.545, 23.104], [2.564, 1.544, 23.105], [2.77, 1.676, 20.92], [2.802, 4.934, 20.933], [1.454, 6.796, 22.81], [0.148, 8.489, 20.591], [10.478, 3.292, 24.204], [0.391, 10.3, 18.807], [7.819, 8.544, 23.105], [1.134, 8.542, 24.627], [2.935, 3.28, 18.759], [9.075, 3.265, 16.204], [7.543, 10.413, 13.295], [9.624, 0.338, 16.403], [8.082, 1.73, 12.392], [5.188, 0.524, 15.884], [7.603, 0.945, 14.846], [7.823, 8.502, 17.03], [6.929, 8.702, 18.748], [8.171, 10.285, 18.937], [10.11, 6.366, 16.08], [7.669, 6.88, 19.118], [2.451, 3.382, 16.625], [0.278, 8.675, 15.02], [2.917, 10.36, 19.06], [7.29, 3.7, 14.141], [7.068, 1.877, 17.316], [4.672, 6.599, 15.637], [5.704, 10.373, 18.854], [5.434, 8.191, 17.456], [3.822, 6.863, 17.271], [1.378, 5.11, 12.695], [0.446, 3.384, 18.987]]}, "structure_after_r2SCAN": {"cell_angstrom": [10.5, 10.5, 30.0], "elements": "Si O Si O O O O O O Si O O Si O O O Si O O O Si O O O Si O O O O O Si O Si Si Si Si Si Si O O O O O Si Si O O O Si O O Si O Si Si O O Si O Si O O O O Si O O O O O Si O O Hf O O O O O O O O Hf Hf O Hf O O Hf O O O O O O O O O Hf Hf Hf Hf Hf Hf Hf O Hf O O O O O Hf Hf Hf Hf O O O Hf O O O Hf O O O Hf O O O O O Hf Hf O O O O Hf O Hf O O O Ta Ba O Ba O O Ta O Ba O Ta O O Ba O O O O Ta O O", "tags": "0010100110000100011111110000010100001110001101101101011001100100011011102112212211121121212121122212121112211112112122112222112222121221121212211111111111111111111111", "positions_angstrom": [[4.132, 8.754, 6.07], [2.688, 8.373, 5.368], [1.616, 1.05, 12.13], [7.721, 10.191, 6.432], [9.417, 9.686, 13.03], [3.812, 10.216, 6.678], [1.936, 1.716, 6.189], [4.116, 3.368, 10.245], [4.335, 9.441, 11.767], [5.612, 3.394, 6.782], [0.353, 2.418, 8.278], [10.269, 0.332, 6.785], [8.254, 7.881, 8.606], [9.296, 3.154, 10.39], [8.756, 3.938, 8.041], [3.432, 5.638, 8.488], [9.342, 2.672, 8.872], [0.17, 1.287, 11.46], [3.149, 7.104, 12.271], [6.493, 4.655, 10.987], [4.2, 7.913, 11.337], [5.656, 5.802, 9.167], [10.091, 3.437, 12.938], [1.523, 6.397, 10.288], [0.407, 1.832, 6.74], [3.043, 1.366, 8.458], [9.001, 9.326, 8.588], [4.945, 4.82, 6.359], [0.233, 7.231, 5.69], [2.706, 1.173, 10.978], [9.237, 6.753, 6.128], [3.601, 7.873, 9.829], [8.638, 3.799, 6.414], [2.546, 6.866, 9.113], [3.883, 5.871, 6.934], [1.753, 7.31, 6.216], [1.664, 6.55, 11.916], [8.193, 3.358, 16.928], [5.1, 0.95, 10.17], [9.83, 2.774, 5.913], [2.514, 5.866, 6.038], [5.71, 3.415, 8.386], [1.923, 2.329, 13.108], [1.146, 3.73, 13.406], [7.04, 8.724, 6.212], [7.357, 4.753, 16.909], [5.673, 0.89, 12.905], [8.46, 1.379, 8.394], [5.414, 4.245, 9.718], [1.528, 10.133, 12.908], [4.424, 7.41, 6.958], [0.381, 9.011, 13.368], [5.634, 8.903, 5.408], [6.53, 6.287, 10.444], [9.545, 2.385, 11.786], [9.16, 6.843, 7.751], [8.917, 5.226, 5.701], [3.732, 1.77, 9.897], [7.856, 7.119, 10.004], [3.354, 1.25, 6.89], [6.888, 8.104, 7.734], [0.586, 7.613, 12.503], [7.098, 3.296, 6.117], [4.581, 2.198, 6.378], [8.854, 0.055, 7.544], [1.479, 4.04, 14.958], [6.923, 9.917, 11.324], [1.863, 7.658, 7.835], [8.61, 3.359, 18.567], [5.642, 7.162, 11.461], [5.465, 0.091, 11.508], [8.114, 7.74, 5.466], [9.5, 1.635, 24.196], [7.101, 1.602, 19.013], [6.013, 3.319, 18.834], [6.691, 1.633, 24.246], [9.501, 5.138, 24.193], [8.397, 8.72, 20.483], [1.761, 3.384, 22.434], [4.256, 8.634, 24.197], [3.191, 8.718, 20.585], [8.41, 5.082, 20.521], [1.986, 8.759, 18.798], [10.795, 10.382, 23.822], [3.034, 6.943, 18.895], [4.512, 3.335, 20.152], [4.251, 1.64, 24.192], [0.462, 6.757, 18.402], [8.128, 1.635, 22.723], [5.618, 1.522, 20.449], [4.292, 6.883, 22.237], [1.97, 1.792, 16.727], [9.507, 8.636, 24.196], [4.315, 3.017, 15.507], [6.684, 9.001, 14.058], [4.248, 5.138, 24.197], [6.69, 5.133, 24.247], [4.286, 3.391, 22.237], [7.003, 5.092, 18.933], [5.545, 6.884, 23.823], [6.805, 7.534, 15.322], [2.88, 5.135, 22.721], [9.89, 3.418, 20.167], [9.668, 6.923, 20.065], [4.566, 6.789, 20.201], [7.011, 3.385, 22.433], [10.798, 6.884, 23.818], [5.252, 6.063, 18.303], [2.834, 8.323, 16.881], [8.422, 1.649, 20.576], [0.404, 5.227, 20.451], [9.537, 3.383, 22.239], [1.803, 5.232, 18.974], [1.898, 1.619, 18.846], [8.128, 5.135, 22.722], [4.614, 10.269, 20.102], [9.54, 10.383, 22.239], [1.441, 5.135, 24.244], [7.967, 6.24, 14.564], [9.824, 10.331, 20.113], [1.441, 1.633, 24.25], [6.697, 8.636, 24.248], [7.014, 10.383, 22.43], [5.54, 3.385, 23.82], [5.694, 5.143, 20.569], [5.721, 8.432, 19.881], [7.016, 6.886, 22.436], [5.548, 10.383, 23.821], [1.764, 10.385, 22.434], [4.291, 10.381, 22.24], [0.417, 1.616, 20.291], [9.541, 6.886, 22.236], [2.739, 5.376, 16.904], [2.883, 8.636, 22.723], [2.877, 1.635, 22.723], [3.102, 1.733, 20.548], [3.123, 5.017, 20.545], [1.767, 6.886, 22.428], [0.443, 8.585, 20.233], [10.791, 3.383, 23.823], [0.691, 10.39, 18.453], [8.132, 8.635, 22.724], [1.447, 8.633, 24.246], [3.302, 3.303, 18.391], [9.304, 3.306, 15.818], [7.647, 10.434, 13.102], [9.831, 0.421, 16.091], [8.192, 1.76, 12.299], [5.272, 0.483, 15.684], [7.652, 0.898, 14.68], [8.078, 8.542, 16.686], [7.241, 8.79, 18.407], [8.479, 10.379, 18.55], [10.26, 6.303, 15.758], [7.984, 6.958, 18.767], [2.8, 3.436, 16.343], [0.398, 8.711, 14.923], [3.234, 10.437, 18.66], [7.145, 3.72, 13.944], [7.286, 1.996, 16.981], [4.934, 6.596, 15.309], [6.011, 10.45, 18.486], [5.679, 8.261, 17.136], [4.101, 6.94, 16.939], [1.524, 5.082, 12.586], [0.799, 3.484, 18.614]]}, "run_times": ["melt and quench of 2 cells with the learned potential PET-MAD, 64 runs (166 atoms): 1,967 to 9,373 s each on 4 vCPUs (AMD EPYC, Intel Xeon).", "r²SCAN relaxation, 128 runs (166 atoms): 128 to 1,095 s each on 16 vCPUs (AMD EPYC, Intel Xeon).", "HSE06 single point, 4 runs (166 atoms): 546 to 1,048 s each on 16 vCPUs (AMD EPYC, Intel Xeon)."]}